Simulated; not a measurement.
{"formula": "Mg3Ag2Au", "space_group": "P-3m1", "property": "orbital make-up of the electronic states", "method": {"name": "r²SCAN, with Löwdin's projections of the states", "program": "our DFT code", "known_error": "In our tests on 61 crystals, our DFT code and VASP agreed within 0.05 eV on a centre and 1 point on a share nine times in ten, but another choice of orbitals often changes a share by 10 to 60% of itself, and typically moves a centre by 0.1 eV, or by 0.3 for an early metal's d and 0.7 for a metal's p."}, "notes": ["Our DFT code projects the states on free atoms' orbitals, made orthogonal by Löwdin's method, and our own script averages over energy, so counts and shares are approximate.", "A shell's centre is the mean energy of the middle 80% of its filled states, over all its element's atoms, and its marks are the means around their 10% and 90% points. Its count includes its share of the bonds, so a formally empty shell has one too.", "Energies are from the Fermi level, and states are counted down to −12 eV. A shell may have gaps between its marks, so its centre is a mean and needn't be a level. Weight in a distant band can pull a mark far out, and the centre too.", "Densities of states are of both spins, and are converged to about 5%, except beside narrow peaks and in dips. Those at the Fermi level are averaged over about 0.1 eV, so beside a steep edge they take in its tail.", "These states are calculated without spin–orbit coupling, which would split Au 5d."], "caution": "Some of these results are doubtful; see the notes after them.", "structure": {"cell": {"a": 4.652, "c": 11.381}, "sites": [["Mg", "2c", 0, 0, 0.2472], ["Mg", "2d", "1/3", "2/3", 0.0847], ["Mg", "2d", "1/3", "2/3", 0.5877], ["Ag", "1a", 0, 0, 0], ["Ag", "1b", 0, 0, 0.5], ["Ag", "2d", "1/3", "2/3", 0.3382], ["Au", "2d", "1/3", "2/3", 0.8362]], "relaxed_in": "r²SCAN", "starting_structure": "a calculated one from the Alexandria database"}, "values": {"filled_shells": {"Ag 4d": {"electrons_per_atom": 9.9, "centre_eV": -5.41, "lower_mark_eV": -6.1, "upper_mark_eV": -4.6}, "Au 5d": {"electrons_per_atom": 9.8, "centre_eV": -5.06, "lower_mark_eV": -6.0, "upper_mark_eV": -4.2}}, "states_at_the_fermi_level_per_eV_per_atom": 0.26, "mean_states_per_eV_per_atom_in_ranges_from_the_fermi_level": {"−1.5 to 0 eV": 0.29, "−0.3 to 0 eV": 0.28, "0 to 0.3 eV": 0.27, "0 to 1.5 eV": 0.25}, "shares_at_the_fermi_level_percent": {"Ag 4d": 3, "Au 5d": 3, "the rest": 94}, "states_at_the_fermi_level_per_eV_per_atom_of_its_element": {"Ag 4d": 0.024, "Au 5d": 0.039}}, "ground_state": {"method": "r²SCAN", "program": "our DFT code", "energy_above_hull_meV_per_atom": 0, "magnetic_order": "none"}, "notes_on_the_results": {"notes": ["Within 1.5 eV of the Fermi level the density of states, per eV and atom and averaged over about 0.1 eV, is highest (0.32) at −1.20 eV. Within 1.5 eV of the Fermi level it is lowest (0.23) at +0.45 eV.", "The rest of the states lies in shells that aren't named, such as most elements' outer s, or in no orbital, as between the atoms. At the Fermi level it is so large that the named shells are a poor description. Most metals' empty p shells aren't projected on, so their neighbours' counts and shares take in part of that weight."]}, "run_times": {"this_property": ["Our DFT code, r²SCAN single point with density of states (12 atoms, 243 k-points, 1,536-point k-mesh for the density of states): 28 s on 16 vCPUs (AMD EPYC)."]}}